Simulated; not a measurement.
{"formula": "Mg2BrCl3", "space_group": "R-3m", "property": "point defect", "of": {"defect": "Pm on Mg's site", "site": ["Mg", "3a", 0, 0, 0]}, "method": {"name": "DD-RSH-CAM supercell at one k-point, with the atoms held where r²SCAN+rVV10 left them after a search in PBEsol, and corrected for its size, with the 4f electrons of Pm held in the core, as many as Pm³⁺ has", "program": "VASP 6.6.1, with our DFT code for the band gap and the permittivities, and pydefect 0.10.1 for the correction", "known_error": "This sort of defect wasn't checked systematically, but donors' levels deeper than 0.1 eV were 0.4 eV from measured ones on average, and anion vacancies' 0.2 eV; any level at which the 4f shell of Pm gains or loses an electron is missing, and so is any charge that needs one."}, "notes": ["Charges from +1 to −3 were calculated, in a supercell of 48 atoms whose images lie 10.4 Å apart. There, at one mean-value k-point, away from Γ, VASP relaxed 24 defect structures with PBEsol, and then, with r²SCAN+rVV10, the best at each charge that the defect held. A relaxation stops, often at its first step in the second functional, once it is predicted to gain under 4 meV more in the first or 8 meV in the second, and that gain is counted. One that runs out of steps may have up to 50 meV left. The size correction (after Kumagai and Oba) uses a static permittivity of 3.5 to 6.3 by axis. Of two sites it is on the one that is lowest at a charge of +1, by 0.13 eV in PBEsol. Its other charges were started only there, and on another site its levels may differ.", "The 4f electrons of Pm are held in the core, so any band edge, level or trapping that they would bring is left out.", "Each charge's spin was chosen at a k-point that splits degenerate levels, and in PBEsol unless another came close there, so a higher one may be the true one. Only the nearest neighbours are listed, so longer bonds may be left out.", "The remaining notes are on the crystal's structure and ground state.", "The gap of a halide in r²SCAN+rVV10 is typically 25 to 35% too narrow, by our tests."], "caution": "Some of these results are doubtful; see the notes after them.", "structure": {"cell": {"a": 7.346, "c": 18.01}, "sites": [["Mg", "3a", 0, 0, 0], ["Mg", "9e", 0.5, 0, 0], ["Br", "6c", 0, 0, 0.2459], ["Cl", "18h", 0.1657, 0.8343, 0.5921]], "relaxed_in": "r²SCAN+rVV10", "starting_structure": "a calculated one from the Alexandria database"}, "values": {"host_band_gap_eV": 8.42, "stable_charges": [1, 0, -1, -2], "transition_levels": [{"charges": "+1/0", "above_valence_band_eV": 5.82, "below_conduction_band_eV": 2.6}, {"charges": "0/-1", "above_valence_band_eV": 7.47, "below_conduction_band_eV": 0.95}, {"charges": "-1/-2", "above_valence_band_eV": 7.73, "below_conduction_band_eV": 0.69}]}, "ground_state": {"method": "r²SCAN+rVV10", "program": "our DFT code", "energy_above_hull_meV_per_atom": 5, "magnetic_order": "none"}, "notes_on_the_results": {"notes": ["VASP then ran DD-RSH-CAM on five of the defect's structures and on the perfect cell, with the atoms held. Those are the states that were stable in r²SCAN or might become so, and the hybrid hasn't tested any other charge. The valence-band top is the perfect cell's highest level, moved by r²SCAN's step from its k-point to the true top, and the gap of 8.4 eV is DD-RSH-CAM's by our DFT code. DD-RSH-CAM's share of exact exchange falls from 100% at short range to 35% at long range, which is the inverse of the crystal's electronic permittivity, and is half way between at 0.4 Å.", "As the Fermi level rises through the gap, the defect's charge goes from +1 to 0, then −1, then −2. (+1/0) lies 5.82 eV above the valence-band top and 2.60 eV below the conduction-band bottom. (0/−1) lies 7.47 eV above the valence-band top and 0.95 eV below the conduction-band bottom. (−1/−2) lies 7.73 eV above the valence-band top and 0.69 eV below the conduction-band bottom.", "Counting from the valence-band top, the study from r²SCAN+rVV10's energies, in HSE06's gap of 6.5 eV, has (+1/0) at 5.00 eV; (0/−1) at 6.20 eV. That puts (+1/0) 1.52 eV and (0/−1) 0.32 eV below HSE06's conduction-band bottom.", "At a charge of +1, it has 6 Cl at 2.68 to 2.81 Å, where Mg had 6 Cl at 2.52 Å, and lies 0.7 Å off the site. At a charge of 0, with one unpaired electron and 99% of the atoms' spin on one Pm, it has 6 Cl at 2.78 Å, where Mg had 6 Cl at 2.52 Å. At a charge of −1, with two unpaired electrons and 82% of the atoms' spin on one Pm, it has 6 Cl at 2.81 to 2.92 Å and 1 Mg at 3.14 Å, where Mg had 6 Cl at 2.52 Å, and lies 0.3 Å off the site. At a charge of −2, with one unpaired electron and 97% of the atoms' spin on one Pm, it has 6 Cl at 2.78 to 2.89 Å and 1 Br at 2.85 Å, where Mg had 6 Cl at 2.52 Å, and lies 0.5 Å off the site, and one Br atom has moved 1.1 Å towards the defect's site.", "In r²SCAN another spin lay about as low at a charge of −1. The hybrid wasn't run with that spin, so such a charge may be more stable than it seems here."]}, "run_times": {"this_property": ["Our DFT code, r²SCAN DFPT permittivity and Born charges with their ground state (12 atoms, 3×3×3 k-mesh, further k-points of its own for the field's response): 24 s on 4 vCPUs (Intel Xeon).", "Our DFT code, RPA@r²SCAN dielectric matrix at one q-point with its ground state (12 atoms, 4 k-points, 1,170 empty bands, 150 eV screening cutoff): 26 s on 16 vCPUs (Intel Xeon).", "Our DFT code, DD-RSH-CAM single point (12 atoms, 25 k-points): 38 s on 16 vCPUs (Intel Xeon).", "Our DFT code, r²SCAN single point, 2 runs (12 atoms): 6 s (3×3×3 k-mesh) and 7 s (5×5×5 k-mesh) on 4 vCPUs.", "Our DFT code, r²SCAN single point with band energies, 3 runs (12 atoms): from 6 s (3×3×3 k-mesh, bands at 3 k-points) to 8 s (4×4×4 k-mesh, bands at 4 k-points) on 4 vCPUs, summing to 22 s.", "Our DFT code, HSE06 single point (12 atoms, 25 k-points): 17 s on 16 vCPUs (Intel Xeon).", "Our DFT code, r²SCAN DFPT Γ-point phonons, permittivity and Born charges with their ground state (12 atoms, 3×3×3 k-mesh, further k-points of its own for the field's response): 21 s on 16 vCPUs (Intel Xeon).", "pydefect, finite-size charge corrections, 29 runs: 2 to 3 s each on 4 vCPUs, summing to 61 s.", "Its runs, timed or not, include those on the perfect crystal, and the semilocal search for the defect's structures."]}}